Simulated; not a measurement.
{"film": "amorphous InGaZnO₄", "defect": "one added H", "method": "Plane-wave PAW DFT in VASP 6.6.1, with the potentials In_d, Ga_d_GW, Zn, O and H, at 450 eV, in a periodic amorphous cell of about 72 metal atoms, made self-consistent at the one k-point (¼, ¼, ¼). Each run begins with a rough one in PBEsol, which in a charged cell gives a BRMIX warning, as it starts from neutral atoms. Every run is a single point at a structure that r²SCAN relaxed in our DFT code, in a cell that a learned potential had quenched. A defect's structure is a minimum from a search about one site. It needn't be the lowest there, nor its charge the stable one. The cell has one defect for about 100 O, and a uniform background cancels any charge. Its O are matched to the perfect film's by the least movement, which also names any vacant site, and a distance from the defect is from the nearest of that site and its H. r²SCAN and LAK are meta-GGAs, and HSE06 is a screened hybrid. A shift is a core electron's binding energy, as XPS sees it, less its element's mean in the perfect cell. An initial-state shift has no hole, and is that of the depth of r²SCAN's 1s level, for the metals too. A shift with the hole comes from the cost in total energy of taking an electron from one atom's O 1s, In 3d, Ga 2p or Zn 2p shell and out of the cell, while the valence electrons relax, without spin, and the atoms and the other core electrons are held. That cost less the 1s level's depth is set against its mean over eight O, or two atoms of that metal, drawn at random from the perfect cell, and the difference is added to the initial-state shift. A defect's cell is aligned with the perfect one on the levels of the half of the atoms that lie furthest from the defect. The atoms described are any hydroxyl's O, the nearest metal to any H on metal and, where electrons are trapped, the nearby metal or pair of metals whose spheres gain most s electrons in r²SCAN. Beside an H, those must also match the metals that hold the electrons in our DFT code. If that leaves no O or no metal, the most changed one is added, which is that within 4 Å whose 1s level the defect moves most, up or down. In, Ga and Zn count as bonded to O within 2.65, 2.35 and 2.5 Å, and to H within 2.45, 2.2 and 2.25, and H to O within 1.3.", "film's_making": "The film is modelled by 8 cubic, periodic and stoichiometric cells of 168 atoms, with no surface and no hydrogen of their own. A learned potential cooled each from a melt, at 10 K/ps from 1,900 to 700 K, at no pressure. r²SCAN relaxed the cells to zero pressure, though a cube keeps a shear stress of about 1 GPa, and aged them: it put a vacancy (neutral, and +2) or a proton at each O, or a hydride beside each metal atom, relaxed, undid that and relaxed again, and kept any form that was over 0.04 eV lower with no O–O or metal–metal bond. A wider search can still find lower ones. A sputtered or ALD film isn't made so, and its structure may differ.", "known_errors": "An initial-state shift can have the wrong sign beside a defect: in our first 450 or so defects, r²SCAN's hole added 0.4 to 1.0 eV at a hydroxyl, and took 0.3 to 1.0 eV from a metal with trapped electrons, 0.2 ± 0.1 from a hydride's metal and 0.1 ± 0.2 from an O beside a vacancy. Beside a charged defect that was alone, with no free carriers, the shifts would be roughly 0.2 eV higher for each positive charge and lower for each negative one, which can be 100% of them, and that isn't added. The few drawn atoms leave the zero of the shifts with a hole unsure by about 0.04 eV, or 8% of a shift of 0.5 eV. In five defects' cells, a cutoff of 600 eV or four k-points moved r²SCAN's shifts by at most 0.01 eV, or 2% of their mean size. Between gases, such shifts were within about 5% of those of PySCF with all electrons, though each metal had only two or three gases. No larger cell was tried, and no second code has repeated a film.", "lab_check": "Against hydroxyls' measured O 1s shifts in eight crystalline hydroxides and oxyhydroxides, r²SCAN's were 14% (0.16 eV) off on average, mostly too small, which passes our bar of 25%. LAK's and HSE06's were 12% off. In amorphous InGaZnO₄, ZnGa₂O₄ and ZnAl₂O₄, seven separations of O 1s from a metal's line, less the same in that metal's own oxide, were 92% (0.23 eV) off in r²SCAN, which misses that bar, though the sources themselves scatter by 0.1 to 0.3 eV. The shifts of metal–metal bonds in GaSe and InSe had the right sign and were 33% too small, but are too few for a test. No shift at a vacancy or a hydride was checked.", "series": "XPS shifts: added H atoms in amorphous InGaZnO₄", "cell": {"name": "cell 7, site 140", "atoms_with_no_defect": "In24 Ga24 Zn24 O96", "side_Å": 12.85, "film's_density_g/cm³": 5.84}, "charge": "−1", "hydrogen_is": "H on metal", "atoms_within_4_Å_of_the_defect_or_described_below,_by_their_numbers_in_this_cell,_xyz_in_Å": "H 168: 0.00 0.00 0.00; Ga 45: 0.49 0.82 1.56; In 0: -0.33 0.69 -1.71; O 75: 2.30 0.02 1.09; O 167: 0.24 -2.53 0.37; O 108: 0.99 2.36 0.47; O 154: -1.32 1.46 1.76; Ga 27: -1.00 -1.92 1.59; O 102: 0.08 -0.82 2.57; O 76: -2.21 1.28 -0.99; O 137: 1.69 1.00 -2.12; Zn 49: 2.61 1.54 -0.22; O 142: -0.94 -1.13 -2.67; In 1: 2.28 -2.05 0.62; O 140: -2.67 -1.38 1.09; In 11: -1.92 2.91 0.48; O 87: 2.86 -1.63 -1.42; O 92: -0.54 2.96 -2.07; In 13: -3.68 0.04 -0.19; O 145: 0.96 1.59 3.34", "about_this_form": ["This form came from a search for H on metal, which usually isn't the lowest at this charge: in r²SCAN a hydroxyl beside a metal–metal bond is often lower."], "atoms": [{"line": "O 1s of atom 108", "is": "the most changed O within 4 Å", "neighbours_(and_how_many_O_each_metal_has)": "Zn at 1.87 Å (4 O), Zn at 1.93 Å (5 O), Ga at 1.95 Å (5 O)", "from_the_defect_Å": 2.6, "in_the_perfect_film": "Zn at 1.91 Å (4 O), Zn at 1.92 Å (4 O), Ga at 1.96 Å (5 O), In at 2.35 Å (6 O)", "moved_from_there_Å": 0.2, "initial-state_shift_in_r²SCAN_eV": -0.43, "of_which_the_change_from_the_perfect_film_eV": -0.59, "shift_with_the_hole_eV": {"r²SCAN": -0.54, "LAK": -0.56, "HSE06": -0.59}}, {"line": "Ga 2p of atom 45", "is": "the nearest metal to an H on metal", "neighbours": "O at 1.92, 1.95, 1.98, 2.00 and 2.03 Å; H at 1.83 Å; nearest metal Zn at 2.85 Å", "from_the_defect_Å": 1.83, "in_the_perfect_film": "O at 1.88, 1.91, 1.95, 1.96 and 1.97 Å; nearest metal Zn at 2.86 Å", "moved_from_there_Å": 0.29, "initial-state_shift_in_r²SCAN_eV": -0.31, "of_which_the_change_from_the_perfect_film_eV": -0.35, "shift_with_the_hole_eV": {"r²SCAN": -0.46, "LAK": -0.42, "HSE06": -0.5}}], "other_atoms_within_4_Å": {"columns": "the atom (and its neighbours), its distance from the defect in Å, its initial-state shift in r²SCAN, and the change in that from the perfect film, in eV", "rows": ["In 0 (4 O and 1 H, was 5 O) 1.88 0.03 0.02", "O 75 (InGaZn2) 2.54 0.12 -0.38", "O 167 (In2Ga) 2.57 -0.06 -0.17", "O 154 (In2Ga) 2.64 -0.43 -0.13", "Ga 27 (4 O) 2.69 -0.07 -0.04", "O 102 (InGa2) 2.70 -0.21 -0.21", "O 76 (In3Ga, was In3) 2.74 -0.38 0.14", "O 137 (In2GaZn) 2.89 0.01 0.02", "Zn 49 (5 O, was 4 O) 3.03 0.00 -0.27", "O 142 (InGaZn) 3.05 -0.03 0.09", "In 1 (5 O) 3.13 0.62 -0.03", "O 140 (In2Ga) 3.20 -0.36 -0.02", "In 11 (5 O, was 6 O) 3.52 -0.27 0.07", "O 87 (In2Ga) 3.59 0.10 -0.16", "O 92 (In2Ga, was In3Ga) 3.65 -0.26 -0.31", "In 13 (5 O, was 4 O) 3.68 -0.24 -0.10", "O 145 (In2Ga2) 3.83 -0.39 -0.29"]}, "initial-state_shifts_in_r²SCAN_of_the_cell's_96_O": {"mean_change_from_the_perfect_film_of_the_12_within_4_Å_eV": -0.17, "greatest_eV": {"here": 0.8, "at_the_same_sites_in_the_perfect_film": 0.81}, "number_over_+0.8_eV": {"here": 0, "at_the_same_sites_in_the_perfect_film": 1}}, "rough_addition_to_the_shifts_beside_the_defect_if_it_were_alone,_with_no_background_or_free_carriers,_as_a_point_charge_in_the_film's_calculated_static_permittivity_eV": -0.2, "mean_seconds_for_one_hole_on_16_vCPUs,_with_the_last_two_starting_from_r²SCAN's_orbitals": {"the start in PBEsol": 238, "r²SCAN": 449, "LAK": 491, "HSE06": 2660}, "run_times": ["r²SCAN ground state, with core levels and field gradients, in VASP, 2 runs (168 to 169 atoms): 401 to 541 s each on 16 vCPUs (AMD EPYC, Intel Xeon).", "single points with a core hole in r²SCAN, then LAK, then HSE06, in VASP, 2 runs (169 atoms): 3,507 to 4,171 s each on 16 vCPUs (AMD EPYC).", "LAK ground state, with core levels and field gradients, in VASP (169 atoms): 825 s on 16 vCPUs (Intel Xeon).", "HSE06 ground state, with core levels and field gradients, in VASP (169 atoms): 2,849 s on 16 vCPUs (Intel Xeon)."]}